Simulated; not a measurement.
{"formula": "CuAuSe4", "space_group": "P2_1/m", "property": "self-trapping of a carrier as a small polaron", "of": {"carrier": "electron"}, "method": {"name": "r²SCAN supercell at one k-point, searched from several distortions in PBEsol, with the carrier's self-interaction avoided by taking its energy from an orbital of the distorted, neutral cell and its forces from a run with a twentieth of it", "program": "VASP 6.6.1, with our DFT code for the permittivities", "known_error": "In 34 cases in oxides and halides, of which only three were free holes, it agreed with measurement on whether a carrier traps itself."}, "notes": ["A starting distortion around a single atom was calculated for Au and Cu, and for no other element.", "Only a few of the crystal's bonds and sites were distorted, so a trap elsewhere isn't ruled out.", "The values leave out spin–orbit coupling.", "The remaining notes are on the crystal's structure and ground state.", "r²SCAN puts Cu's and Ag's filled d levels too high, so such a compound's gap is typically 0.6 to 1.1 eV too narrow, and can close."], "structure": {"cell": {"a": 4.488, "b": 7.453, "c": 8.124, "beta": 93.62}, "sites": [["Cu", "2e", 0.4605, 0.25, 0.3385], ["Au", "2a", 0, 0, 0], ["Se", "2e", 0.5676, 0.25, 0.632], ["Se", "2e", 0.6541, 0.25, 0.0675], ["Se", "4f", 0.1038, 0.4995, 0.3054]], "relaxed_in": "r²SCAN", "starting_structure": "a measured one from the Crystallography Open Database"}, "values": {"trapping_energy_eV": 0.0}, "ground_state": {"method": "r²SCAN", "program": "our DFT code", "energy_above_hull_meV_per_atom": 0, "magnetic_order": "none"}, "notes_on_the_results": {"notes": ["The supercell has 48 atoms, and its images lie 11.0 Å apart. In that cell, at one mean-value k-point, away from Γ, VASP relaxed three starting distortions with PBEsol, in which none bound the electron, and then the likeliest of them with r²SCAN. In r²SCAN, at that k-point, the undistorted cell's lowest empty orbital is 66% on Se, 19% on Au and 15% on Cu, counting only what lies within spheres about the atoms, which would miss much of it if it is s-like.", "No self-trapped electron was found. From the likeliest starting structure it spread too far to count as localised in both functionals, even when the forces that it exerts on the atoms were artificially increased. So the trapping energy is given as 0. A large polaron, wider than the cell, isn't ruled out."]}, "run_times": {"this_property": ["Our DFT code, r²SCAN single point (12 atoms, 45 k-points): 13 s on 4 vCPUs (Intel Xeon).", "Our DFT code, r²SCAN DFPT Γ-point phonons, permittivity and Born charges with their ground state (12 atoms, 160 k-points, further k-points of its own for the field's response): 6.1 min on 16 vCPUs (AMD EPYC).", "pydefect, finite-size charge corrections: 3 s on 4 vCPUs (AMD EPYC)."]}}